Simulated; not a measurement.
{"formula": "NaNdTe2", "space_group": "R-3m", "property": "effective masses", "method": {"name": "r²SCAN+rVV10 without spin–orbit coupling or phonons, as the bare bands' conductivity masses, averaged over each edge's carriers at 300 K", "program": "Our DFT code and BoltzTraP2 26.3.1", "known_error": "We have no test with 4f electrons in the core, and in our tests against HSE06 with spin–orbit coupling, r²SCAN's mean masses were 8% off for the electrons of 12 semiconductors and 13% off for the holes of nine, which were mostly too light."}, "notes": ["A carrier's mass is the harmonic mean over directions.", "The distance to the next band is the least at one k-point, among the states within 0.1 eV of the edge.", "Spin–orbit coupling on its heavy atoms can change the masses markedly.", "Real 4f levels, which are left out, can lie within the gap, and then take the place of a band edge.", "Spin–orbit coupling splits a degenerate valence top, and can make the holes' density-of-states mass lighter.", "Coordinates of k are in the reciprocal axes of the conventional cell.", "The remaining notes are on the crystal's structure and ground state.", "Nd is calculated as trivalent, with its 4f electrons held in the core, so their moment and levels are left out. Its PAW file is pslibrary's, regenerated with an added f projector that was set by agreement with VASP.", "The gap in r²SCAN+rVV10 is typically 20 to 30% too narrow, by our tests.", "With spin–orbit coupling a gap in r²SCAN+rVV10 is usually too narrow, so it needn't be nearer the real one than the gap without.", "The ground state's values with spin–orbit coupling are our DFT code's without it, plus the changes that VASP finds in r²SCAN, since our DFT code can't add it with our PAW files that hold 4f electrons in the core."], "caution": "The crystal's structure or ground state is in some doubt; see the notes after the results.", "structure": {"cell": {"a": 4.516, "c": 22.313}, "sites": [["Na", "3a", 0, 0, 0], ["Nd", "3b", 0, 0, 0.5], ["Te", "6c", 0, 0, 0.2477]], "relaxed_in": "r²SCAN+rVV10", "starting_structure": "a calculated one from the Open Quantum Materials Database"}, "values": {"electron_mass_mₑ": 0.44, "electron_masses_by_direction_mₑ": {"in the ab plane": 0.39, "along c": 0.56}, "electron_density_of_states_mass_mₑ": 1.2, "effective_density_of_conduction_states_at_300_K_per_cm3": 3.1e+19, "conduction_bottom_at": "zone-boundary point k = (0, 0.5, 1)", "distance_to_the_next_conduction_band_eV": 2.12, "hole_mass_mₑ": 0.66, "hole_masses_by_direction_mₑ": {"in the ab plane": 0.55, "along c": 1.1}, "hole_density_of_states_mass_mₑ": 1.3, "effective_density_of_valence_states_at_300_K_per_cm3": 3.6e+19, "valence_top_at": "Γ", "distance_to_the_next_valence_band_eV": 0.0}, "ground_state": {"method": "r²SCAN+rVV10", "program": "our DFT code", "energy_above_hull_meV_per_atom": 0, "magnetic_order_without_4f_moments": "none"}, "notes_on_the_results": {"notes": ["Two bands meet at the valence top, to within 5 meV.", "The remaining notes are on the crystal's structure and ground state.", "The ground state's band edges weren't searched for again with spin–orbit coupling, so its gap with that may be too wide."]}, "run_times": {"this_property": ["Our DFT code, r²SCAN+rVV10 single point with band energies, 4 runs (4 atoms, 64 k-points): from 10 s (bands at 58 k-points) to 22 s (bands at 258 k-points) on 4 vCPUs (Intel Xeon), summing to 72 s.", "Our DFT code, r²SCAN+rVV10 single point with band energies, 2 runs (4 atoms, 64 k-points, bands at 320 k-points): 11 to 12 s each on 16 vCPUs (Intel Xeon).", "BoltzTraP2, band interpolation and Boltzmann transport (4 atoms, 4 bands, 775 irreducible k-points): 34 s on 4 vCPUs (Intel Xeon).", "Together these used 13 vCPU-minutes."]}}